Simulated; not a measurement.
{"material": "amorphous Ge₃₈Sb₂₂Te₄₀", "nominal_atomic_percent": {"Ge": 38.0, "Sb": 22.0, "Te": 40.0}, "how_its_cells_were_made": "A learned potential (a NEP) cooled 6 melts of about 100 atoms (starting temperature 1200 K) at 0.7 to 2.1 K/ps, under 0.3 GPa, and another, PET-MAD, annealed them. VASP, in r²SCAN+rVV10 without spin, then relaxed each glass's atoms and volume at 0 K. The melts were cooled under a load, which was chosen to bring six trial glasses near their measured densities. So fast a quench leaves more disorder than a real glass has, and the composition may really crystallise or unmix.", "cell": "Number 6 of 6. One cell's values scatter about the glass's.", "atoms_in_the_cell": {"Ge": 38, "Sb": 22, "Te": 40}, "structure": {"method": "A learned potential's quench, last relaxed in r²SCAN+rVV10 by our DFT code.", "cubic_cell_side_angstrom": 14.615, "positions_angstrom": {"Ge": [[13.7, 12.84, 11.74], [5.55, 11.4, 3.26], [14.45, 9.92, 0.31], [7.33, 3.05, 6.63], [12.63, 6.98, 1.78], [12.32, 10.75, 11.84], [0.02, 11.86, 3.56], [5.01, 13.98, 9.25], [13.58, 13.62, 7.87], [10.08, 13.12, 9.93], [10.68, 0.79, 6.63], [11.69, 12.13, 8.32], [1.64, 11.32, 9.66], [4.74, 5.66, 4.33], [6.04, 10.83, 14.36], [2.34, 4.49, 2.06], [14.21, 9.59, 4.57], [3.85, 9.48, 2.92], [2.42, 12.36, 6.34], [4.0, 12.93, 4.45], [3.85, 9.82, 0.41], [12.54, 10.17, 9.49], [6.7, 12.58, 1.35], [8.78, 5.34, 9.52], [3.78, 2.62, 9.82], [11.33, 13.66, 4.75], [6.62, 0.92, 5.52], [9.32, 2.47, 0.27], [5.66, 4.91, 6.53], [11.43, 6.94, 6.27], [9.8, 3.07, 6.09], [3.63, 4.4, 7.96], [8.11, 2.6, 12.79], [1.99, 1.64, 13.01], [1.86, 10.81, 13.8], [2.68, 5.09, 12.34], [1.94, 9.79, 11.56], [8.91, 0.12, 8.37]], "Sb": [[7.34, 2.22, 2.07], [10.7, 8.42, 8.7], [0.78, 13.82, 9.82], [2.08, 5.97, 4.37], [8.09, 9.41, 11.39], [13.65, 3.4, 1.68], [5.73, 0.32, 0.45], [11.92, 1.59, 3.03], [5.7, 9.1, 5.99], [5.95, 7.82, 3.48], [0.87, 13.35, 13.76], [9.76, 11.67, 12.21], [11.95, 4.47, 12.65], [12.78, 8.55, 13.32], [6.56, 4.77, 13.07], [10.28, 3.92, 3.58], [0.58, 6.93, 7.37], [0.47, 7.51, 11.83], [10.23, 10.09, 0.52], [4.43, 8.89, 11.09], [11.13, 0.54, 0.41], [7.23, 7.02, 7.36]], "Te": [[14.1, 13.93, 5.25], [12.69, 5.42, 4.11], [1.26, 3.09, 10.83], [1.45, 4.04, 6.36], [4.36, 7.62, 13.6], [8.45, 10.18, 8.64], [13.18, 12.05, 1.28], [10.94, 11.28, 6.04], [2.21, 9.79, 5.45], [7.3, 2.12, 9.11], [5.83, 11.38, 11.75], [4.23, 3.17, 13.62], [8.97, 6.9, 5.15], [3.99, 11.45, 8.43], [3.12, 6.97, 8.59], [7.74, 8.8, 0.05], [6.91, 13.43, 7.11], [11.74, 0.01, 11.44], [0.44, 8.31, 2.32], [10.93, 8.71, 2.88], [7.29, 0.12, 12.67], [4.93, 4.5, 1.97], [2.25, 12.75, 2.46], [9.95, 3.11, 10.99], [1.4, 2.08, 2.34], [11.2, 4.65, 7.7], [0.1, 10.01, 7.93], [13.6, 6.44, 9.67], [8.54, 0.36, 3.82], [4.42, 0.91, 4.14], [3.24, 14.01, 12.16], [13.23, 2.09, 13.71], [1.09, 5.46, 14.53], [7.66, 10.66, 4.61], [12.85, 1.51, 7.92], [10.35, 4.91, 0.3], [3.13, 0.77, 7.94], [6.09, 5.46, 10.48], [10.14, 7.13, 11.18], [9.28, 12.41, 1.88]]}}, "density": {"method": "The volume that VASP's r²SCAN+rVV10 gave after the learned potential's quench.", "known_error": "It was about 4% under the measured density in 32 chalcogenide glasses and films.", "g_per_cm3": 5.61}, "thermal_conductivity": {"method": "Calculated by the harmonic theory of Allen and Feldman, in r²SCAN+rVV10 without spin, by our plane-wave PAW DFT code. That relaxed the cell's atoms again at its volume, to 0.003 eV/Å, and found its force constants by perturbation theory, at 300 eV and Γ. They were interpolated to 4×4×4 wavevectors. The long-ranged forces of the Born charges are left out in this cell, where the filled and empty levels at that k-point, which may be a defect's, lie within 0.5 eV, and the levels there are smeared by 0.05 eV. A mode's diffusivity sums its couplings to the others by the heat flux, and we gave that sum's delta function a Gaussian's standard deviation of 0.32 meV, which is four spacings of the lower half of the modes. The modes have Bose–Einstein statistics, and the structure is frozen at every temperature. Anharmonicity, the long free paths of sound waves, any electrons' heat and a film's interfaces are left out.", "known_error": "It usually reads low, and it failed its check on changes. For about 35 chalcogenide glasses and films at room temperature, it gave a median of about 0.75 of the measured value, and 0.6 to 1.15 for eight in ten. Most bulk selenides read about 0.7, as did Ge₂Sb₂Te₅, the best-measured film, while one laboratory's films and two Te-rich glasses mostly read high. It followed the changes among bulk Ge–Ga–Se glasses, but among like tellurides it did worse than assuming none. Other temperatures are unchecked, and many such glasses soften or crystallise below 600 K.", "at_300_k_w_per_m_k": 0.153, "along_x_y_and_z_at_300_k_w_per_m_k": [0.152, 0.141, 0.167], "by_temperature_w_per_m_k": {"100 K": 0.143, "150 K": 0.149, "200 K": 0.151, "250 K": 0.153, "300 K": 0.153, "400 K": 0.154, "500 K": 0.154, "600 K": 0.154}}, "notes_on_the_results": {"remarks": ["1 of the 6 melts showed Bragg peaks at first, and ended amorphous only when cooled again, faster."]}, "run_times": ["r²SCAN+rVV10 relaxation, perturbation theory and Allen–Feldman sums in our DFT code (100 atoms): 1,059 s on 16 vCPUs (AMD EPYC)."]}